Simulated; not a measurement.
{"formula": "Hg3BeTe4", "space_group": "I-42m", "property": "Seebeck coefficient against doping and temperature", "of": {"carriers": "electrons"}, "method": {"name": "Boltzmann equation at a constant relaxation time, on HSE06's bands with spin–orbit coupling, as our own script fitted them to its levels and r²SCAN's", "program": "The DFT code and BoltzTraP2 26.3.1", "known_error": "In our tests on 16 doped crystals with gaps under 1 eV in r²SCAN, it missed 66 measured coefficients by 20 μV/K in the median, and nine in ten by under 70."}, "notes": ["BoltzTraP2 interpolated the bands from 111 k-points that symmetry leaves distinct, and misses further points near the edges by about 1 meV.", "The undoped values hang on the gap, and the coefficient above all on the assumption that electrons and holes have the same relaxation time. At 300 and 600 K they hold only for a perfect crystal, since a real one's defects can outnumber so few carriers. At 300 K the coefficient can be tens of μV/K off, since the sums count no state over 18 kT from the Fermi level.", "Each mass is that of one parabolic band with as many electrons and the same conductivity or Seebeck coefficient. Those are of the electrons alone, and count the undoped crystal's own among them.", "The values without an axis are for grains of all orientations side by side.", "While one sign of carrier conducts, the coefficient depends on how the relaxation time changes with energy, and not on its length. The second set of values has scattering in proportion to the density of states, which in doped crystals missed measurements by more, nearly always falling short, and sometimes had the wrong sign.", "Doping only moves the Fermi level in the static crystal's bands, which is crude at 10²¹ per cm³. Phonon drag and polarons are left out, and whether the crystal can be so doped or so heated isn't calculated.", "The remaining notes are on the crystal's structure and ground state.", "The ground state's two gaps alone don't show whether spin–orbit coupling has inverted the bands.", "With spin–orbit coupling a gap in r²SCAN+rVV10 is usually too narrow, unless the bands are inverted, so it needn't be nearer the real one than the gap without."], "caution": "Some of these results are doubtful; see the notes after them.", "structure": {"cell": {"a": 6.3, "c": 12.514}, "sites": [["Hg", "2a", 0, 0, 0], ["Hg", "4d", 0, 0.5, 0.25], ["Be", "2b", 0, 0, 0.5], ["Te", "8i", 0.2239, 0.2239, 0.3861]], "relaxed_in": "r²SCAN+rVV10", "starting_structure": "a calculated one from the Alexandria database"}, "values": {"net_doping_per_cm3": [1e+18, 1e+19, 1e+20, 1e+21], "seebeck_coefficient_microvolt_per_K": {"300 K": [-151, -48, null, null], "600 K": [-239, -95, null, null], "900 K": [-288, -142, null, null]}, "seebeck_coefficient_with_scattering_by_density_of_states_microvolt_per_K": {"300 K": [-99, -14, null, null], "600 K": [-172, -36, null, null], "900 K": [-220, -63, null, null]}, "seebeck_coefficient_by_axis_microvolt_per_K": {"a": {"300 K": [-151, -48, null, null], "600 K": [-239, -95, null, null], "900 K": [-290, -143, null, null]}, "c": {"300 K": [-151, -48, null, null], "600 K": [-240, -95, null, null], "900 K": [-285, -139, null, null]}}, "conductivity_over_relaxation_time_1e18_per_ohm_m_s": {"300 K": [0.4, 2.8, null, null], "600 K": [0.34, 2.7, null, null], "900 K": [0.31, 2.4, null, null]}, "conductivity_over_relaxation_time_by_axis_1e18_per_ohm_m_s": {"a": {"300 K": [0.42, 3.0, null, null], "600 K": [0.37, 2.9, null, null], "900 K": [0.33, 2.6, null, null]}, "c": {"300 K": [0.35, 2.5, null, null], "600 K": [0.3, 2.4, null, null], "900 K": [0.28, 2.1, null, null]}}, "undoped_seebeck_coefficient_microvolt_per_K": {"300 K": -752, "600 K": -376, "900 K": -246}, "undoped_seebeck_coefficient_with_scattering_by_density_of_states_microvolt_per_K": {"300 K": -1003, "600 K": -507, "900 K": -335}, "undoped_seebeck_coefficient_by_axis_microvolt_per_K": {"a": {"300 K": -754, "600 K": -389, "900 K": -259}, "c": {"300 K": -747, "600 K": -344, "900 K": -217}}, "undoped_conductivity_over_relaxation_time_1e18_per_ohm_m_s": {"300 K": 5.9e-06, "600 K": 0.0067, "900 K": 0.087}, "undoped_conductivity_over_relaxation_time_by_axis_1e18_per_ohm_m_s": {"a": {"300 K": 6.3e-06, "600 K": 0.007, "900 K": 0.092}, "c": {"300 K": 5.1e-06, "600 K": 0.006, "900 K": 0.079}}, "undoped_carriers_of_each_sign_per_cm3": {"300 K": 12000000000000.0, "600 K": 1.6e+16, "900 K": 2.4e+17}, "fermi_level_above_the_conduction_band_bottom_eV": {"300 K": [0.05, 0.22, null, null], "600 K": [0.0, 0.2, null, null], "900 K": [-0.06, 0.17, null, null]}, "conductivity_mass_in_electron_masses": {"300 K": [0.071, 0.099, null, null], "600 K": [0.082, 0.1, null, null], "900 K": [0.095, 0.12, null, null]}, "seebeck_mass_in_electron_masses": {"300 K": [0.062, 0.075, null, null], "600 K": [0.067, 0.078, null, null], "900 K": [0.075, 0.087, null, null]}, "highest_power_factor_over_relaxation_time_1e10_W_per_m_K2_s": {"300 K": 0.91, "600 K": 3.0, "900 K": 9.7}, "doping_at_that_power_factor_per_cm3": {"300 K": 1e+18, "600 K": 6e+19, "900 K": 8e+19}, "seebeck_coefficient_at_that_power_factor_microvolt_per_K": {"300 K": -136, "600 K": -55, "900 K": -94}, "with_a_coefficient_of_at_least_100_microvolt_per_K": {"highest_power_factor_over_relaxation_time_1e10_W_per_m_K2_s": {"600 K": 2.5, "900 K": 5.7}, "doping_at_that_power_factor_per_cm3": {"600 K": 5e+18, "900 K": 3e+19}, "seebeck_coefficient_at_that_power_factor_microvolt_per_K": {"600 K": -129, "900 K": -100}}, "gap_of_these_bands_eV": 0.6}, "ground_state": {"method": "r²SCAN+rVV10", "program": "dft", "energy_above_hull_meV_per_atom": 14, "magnetic_order": "none"}, "notes_on_the_results": {"notes": ["The bands are r²SCAN's, corrected by a fit to HSE06's own levels at 35 k-points. Near the edges the fit misses a point that is left out of it by about 4 meV, on average.", "The bands have a gap of 0.60 eV, against a gap of 0.22 eV in r²SCAN with spin–orbit coupling. HSE06 was made self-consistent on a thin k-mesh, which can widen a narrow gap by about 0.05 eV.", "Within 0.3 eV of their bottom, the conduction bands have minima at Γ (one valley).", "The undoped crystal's own electrons and holes change the coefficient by 10 μV/K or more up to 10¹⁸ per cm³ at 900 K, and the second set's often at heavier doping and lower temperature too. Those values hang on the gap, and on giving electrons and holes the same relaxation time.", "A null Seebeck coefficient at one doping is where the Fermi level would lie over 0.5 eV beyond the gap, which wasn't calculated.", "The highest power factor is sought among the dopings of 10¹⁷ to 10²¹ per cm³ that give the coefficient the carriers' own sign, and leave the Fermi level within 0.5 eV of the gap. At 600 and 900 K it is still rising at one of those limits. At 600 and 900 K its coefficient is under 100 μV/K in size, so the carriers' own conduction of heat would leave a poor thermoelectric.", "The remaining notes are on the crystal's structure and ground state.", "In r²SCAN+rVV10, a gap as narrow as this crystal's is often half the real one, or less."]}, "run_times": {"this_property": ["r²SCAN single point, 2 runs (8 atoms): 12 s (147 k-points) and 16 s (36 k-points) on 4 vCPUs.", "r²SCAN single point with band energies, 2 runs (8 atoms, 5×5×5 k-mesh): 13 s (bands at 3 k-points) and 28 s (bands at 61 k-points) on 4 vCPUs (AMD EPYC).", "r²SCAN+SOC single point with band energies, 4 runs (8 atoms, 75 k-points): from 18 s (bands at 20 k-points) to 51 s (bands at 60 k-points) on 16 vCPUs (AMD EPYC), summing to 1.9 min.", "r²SCAN+SOC single point with band energies (8 atoms, 75 k-points, bands at 5 k-points): 34 s on 4 vCPUs (AMD EPYC).", "Gaussian-process model of a hybrid's correction to the bands, 3 runs: 1 to 2 s each on 4 vCPUs (AMD EPYC), summing to 5 s.", "HSE06+SOC single point with band energies, 2 runs (8 atoms, 16 k-points, light settings): 4.0 min (bands at 12 k-points) and 5.3 min (bands at 18 k-points) on 16 vCPUs (AMD EPYC).", "BoltzTraP2, band interpolation and Boltzmann transport (8 atoms, 10 bands, 111 irreducible k-points): 9 s on 4 vCPUs (AMD EPYC).", "BoltzTraP2, band interpolation and search for valleys (8 atoms, 10 bands, 111 irreducible k-points): 8 s on 4 vCPUs (AMD EPYC).", "Together these used 3.1 vCPU-hours."]}}